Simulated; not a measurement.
{"title": "Selective deposition: binding and first reactions of SiH₃(nBu) [butylsilane] on amorphous SiO₂ with 4.1 OH per nm²", "notation": "A star marks what is bound to the surface. nBu is butyl.", "series": [{"series": "Selective deposition: SiH₃(nBu) [butylsilane] on each surface", "what_changes": "the surface"}, {"series": "Selective deposition: each inhibitor on amorphous SiO₂ with 4.1 OH per nm²", "what_changes": "the inhibitor"}], "method": {"slab": "The slab was cut from a glass that the learned potential PET-MAD-S 1.6 quenched from the melt, and that r²SCAN+rVV10 relaxed to zero stress. Its lower part is held, and the cut bonds there are capped with H or OH. That potential chose which silanols to condense, and annealed the top, and r²SCAN+rVV10 then chose among several forms. For this record DFT relaxed all but the 34 held atoms of the slab's 101 (Si₂₉H₁₂O₆₀), in a periodic cell of 12.05 by 12.04 Å at 91° (1.45 nm²) that is 32.5 Å high.", "dft": "Plane-wave PAW DFT, with a cutoff of 540 eV (around which the plane waves fade out), the Γ point alone, Gaussian smearing of 0.01 eV and a dipole correction. Each gas is one molecule in a box, at the same cutoff. Structures were converged on r²SCAN+rVV10's own forces, to 0.03 eV/Å unless a doubt says otherwise, by our optimiser, in which a learned potential only chooses the next point. Each energy is then a single point with a search for lower electronic states, magnetic ones included. The values in HSE06-D3(BJ), optB88-vdW, rev-vdW-DF2 and ωB97M-V are such single points on r²SCAN+rVV10's structures, and not those methods' own minima or saddles.", "search_for_poses": "Poses of the whole molecule were proposed by the learned potential PET-MAD-S 1.6.0 and another learned potential, from 240 starts and by brief heating. DFT relaxed 7 of the lowest. The bound state is the lowest that stayed whole, of those and of the reactions' own starts, and a lower one may exist.", "search_for_reactions": "The sorts of reaction were chosen by rule, from the molecule's groups and the face's sites. Each was searched with the potential PET-MAD (PET-MAD-S 1.6, learned from r²SCAN without spin), with D3(BJ) added, from many docked starts at a few sites of each kind and from the lowest poses, by climbing from half-made bonds and by driving them. A second search with a learned potential proposed further paths. DFT followed the likeliest paths of the likeliest sorts, going by their tops and by how firmly their products are held. A product is its own path's, and a lower one may lie at another site. A saddle has a negative curvature in DFT, and was followed down on both sides. No barrier was searched for between the gas, the bound state and a path's own start. A lower path, or another reaction altogether, may exist.", "warnings": "The optimiser's points go through the program's interface for dynamics, which can warn of a trajectory's energy whenever the search jumps to an unrelated structure. A real change of electronic state at a given structure shows against its single point, and is then listed as a doubt.", "states": "All of these are r²SCAN+rVV10's, unless a key names another method. An atom's number is its place in the cell, and a bonded neighbour is any atom within about 1.3 times the sum of the covalent radii, which at a saddle can be a mere contact. Energies count from the surface before the step, with any arriving gas far away. An imaginary wavenumber is from DFT's curvature along a direction that the optimiser's model gave, so its size is a lower limit. A slab's gap and edges are those of the whole thin slab at its k-points, surface states and underside included, so they aren't the material's own. Where a molecule has no bound empty level, its LUMO is a state of its box. The dipole is the whole cell's, and is positive where its positive end is on top. Lists of vibrations hold the other atoms still, and so can give a smaller imaginary one. Positions are those of the molecule and the atoms that hold it, with the vacuum along +z."}, "known_errors": ["This method's transition states missed our check against measurements: r²SCAN+rVV10 put 18 of 19, mostly of small molecules on silicon and metals, lower against the gas than experiments do, and was off by 0.38 eV on average (76% of their mean size, or 3.7 decades in a rate at 250 °C), and rev-vdW-DF2 by 0.30 eV (59%). A second check judged r²SCAN+rVV10's mean errors by pass marks that we fixed beforehand. Its measurements are mostly of small molecules, and its desorptions mostly of weakly bound ones, near 200 K. The 55 free-energy barriers to desorption from metals were 22% off, mostly too high, which passes, but is no better than guessing one value for all (rev-vdW-DF2 was 30% off, mostly too low, and misses). Without Au and Ag r²SCAN+rVV10's error is 32%, which would miss. The 31 on bare oxides and graphite were 18% off, which passes (rev-vdW-DF2 was 29% off, and misses). The 20 prefactors of desorption were 1.5 decades off, mostly too high, which only just passes, but is no better than guessing one value for all. The 16 free-energy barriers to a first reaction on metals were 26% off, mostly too low, which misses (rev-vdW-DF2 was 26% off, mostly too low, and misses). The 14 free-energy barriers to a layer's decomposition on metals were 51% off, mostly too high, which misses, and is no better than guessing one value for all (rev-vdW-DF2 was 50% off, and misses). The worst was four times too high, in a perfect layer that left its fragments no free site, and 3 more layers gave no value. The 10 chances that a precursor reacts at a collision were 4.2 decades off, too high in 8, which misses, and is no better than guessing one value for all (rev-vdW-DF2 was 4.0 decades off, too high in 8, and misses). About half of those references are our estimates from the dose that saturates a face, whereas the calculation is for its best site. The 12 chances that H₂ or CH₄ reacts at a collision with a metal were 1.6 decades off, too high in 12, which passes (rev-vdW-DF2 was 1.0 decades off, too high in 10, and passes). The 43 full layers' densities were 27% off, which misses. On metals the outcome was right for 42 of 43 molecules that react on heating, and 18 of 27 that leave whole, which misses. Another 5 of its slowest cases hadn't ended. No rate was checked for a precursor of Mo, Ru or Hf, on a native oxide, or for any precursor on a layer.", "In r²SCAN+rVV10, 39 bound states moved by 0.02 eV on average (1% of the binding), and by 0.2 eV at most. The tops of 34 fastest reactions moved by 0.11 eV (11% of the barrier): four were lower by 0.1 to 0.5 eV, and three were higher, the worst by 0.8 and 1.2 eV. Once a slower reaction's top fell by 0.5 eV, which made it the fastest. Both searches share their potentials and their rules for sites, so they can miss the same path.", "Outside the rates, energies are electronic ones, extrapolated to no smearing, with no zero-point, thermal or entropy terms and no spin–orbit coupling. They hold for this slab and coverage, and the slab's size wasn't varied for this case.", "The face is one ideal slab, without steps, defects or impurities other than any that its description names, and it carries one such molecule in each cell.", "These are calculated steps on ideal slabs, and no forecast of whether or where a film grows, even where the methods agree. A rule that we built on such steps called 22 of 50 published cases of selective deposition rightly (44%), where always saying “no selectivity” gets 25.", "The SiO₂ slab isn't in its lowest form. The values here count from the slab as it was prepared, unless they say otherwise."], "doubts": ["This is one patch of 1.5 nm² of one glass, whose sites differ from each other and from other patches'. It has strained small rings, and hollows about 5 Å deep."], "binding": {"value": {"quantity": "adsorption energy, which is negative where it binds. With its sign turned it's the barrier to desorption, if none lies in the way of adsorption", "eV": {"r²SCAN+rVV10": -0.71, "HSE06-D3(BJ)": -0.83, "optB88-vdW": -0.94, "rev-vdW-DF2": -0.67, "ωB97M-V": -0.77}, "agreement": "The slab's 5 methods with dispersion agree on the sign, and span 0.27 eV, or 38% of r²SCAN+rVV10's value."}, "relaxed_poses_above_the_lowest_in_r²SCAN+rVV10_eV": "0.00, 0.00, 0.00, 0.00, 0.03, 0.05, 0.09. These are the relaxations' own energies, before any search for a lower magnetic state.", "held_by": "1 dihydrogen bond between its H and the face's H", "shortest_distances_Å": {"its H to the face's H": 1.78}, "states": {"the surface alone": {"bonded_neighbours_Å": {"O92": "H93 0.96, Si71 1.62", "H101": "O100 0.96"}, "bader_charges_e": {"O92": -1.44, "H101": 0.62}, "gap_eV": {"r²SCAN+rVV10": 6.22, "HSE06-D3(BJ)": 7.34}, "band_edges_from_the_vacuum_eV": {"r²SCAN+rVV10": {"highest_filled": -8.15, "lowest_empty": -1.93}, "HSE06-D3(BJ)": {"highest_filled": -9.09, "lowest_empty": -1.75}}, "dipole_e_Å": -0.49}, "the free molecule": {"bonded_neighbours_Å": {"Si102": "H105 1.49, H103 1.49, H104 1.49, C109 1.87", "H103": "Si102 1.49"}, "bader_charges_e": {"Si102": 2.8, "H103": -0.7}, "homo_lumo_gap_eV": {"r²SCAN+rVV10": 7.19, "HSE06-D3(BJ)": 7.49}}, "the bound molecule": {"bonded_neighbours_Å": {"O92": "H93 0.96, Si71 1.62", "H101": "O100 0.97", "Si102": "H105 1.48, H104 1.49, H103 1.50, C109 1.87", "H103": "Si102 1.50"}, "bader_charges_e": {"O92": -1.44, "H101": 0.62, "Si102": 2.81, "H103": -0.7, "sum over the atoms from the gas": 0.04}, "gap_eV": {"r²SCAN+rVV10": 5.44, "HSE06-D3(BJ)": 6.27}, "dipole_e_Å": -0.51}}, "vibrations": {"method": "r²SCAN+rVV10, harmonic, with imaginary wavenumbers written as negative", "moving_atoms": "C4H12Si", "zero_point_energy_less_the_reactants_eV": 0.03, "wavenumbers_per_cm": [3113, 3085, 3056, 3037, 3021, 3011, 3005, 2995, 2960, 2247, 2213, 2145, 1497, 1490, 1478, 1467, 1438, 1394, 1370, 1332, 1313, 1294, 1220, 1199, 1094, 1065, 1037, 1015, 960, 946, 915, 899, 889, 781, 757, 724, 628, 547, 392, 307, 251, 235, 173, 163, 125, 106, 84, 68, 59, 46, 30]}, "positions_Å": "Si71 -1.77 0.70 14.48; O92 -0.86 0.95 15.79; H93 -1.01 0.42 16.58; O100 -0.92 5.27 15.82; H101 -0.28 4.54 15.73; Si102 1.89 2.53 15.76; H103 0.75 3.24 15.10; H104 1.52 2.39 17.20; H105 2.00 1.19 15.15; C106 4.18 7.21 16.83; C107 4.36 5.93 16.04; C108 3.22 4.95 16.25; C109 3.41 3.59 15.57; H110 4.17 7.00 17.90; H111 3.22 7.69 16.59; H112 4.97 7.93 16.63; H113 5.31 5.45 16.32; H114 4.44 6.15 14.97; H115 2.29 5.42 15.90; H116 3.08 4.80 17.33; H117 3.62 3.73 14.50; H118 4.28 3.08 15.99"}, "reactions": [{"sort": "exchange of its H with the face's O–H", "equation": "O–H* + SiH₃(nBu) → O–SiH₂(nBu)* + H₂", "reacting_bonds": {"where_the_path's_search_began": "at an OH bonded to one Si, with the proton of a neighbour, an OH bonded to one Si", "bonds_to_form": ["H99–H104", "Si102–O96"], "bonds_to_break": ["O98–H99", "Si102–H104"], "pairs_that_the_search_drew_together": ["H97–O98"], "bonds_free_to_break_or_stay": ["O96–H97"]}, "outcome": "One saddle was found on the path.", "values": [{"quantity": "barrier, from the bound molecule to the highest saddle", "eV": {"r²SCAN+rVV10": 1.48, "HSE06-D3(BJ)": 1.62, "optB88-vdW": 1.53, "rev-vdW-DF2": 1.49, "ωB97M-V": 1.74}, "agreement": "The slab's 5 methods with dispersion span 0.26 eV, or 18% of r²SCAN+rVV10's value."}, {"quantity": "energy of the highest saddle, from the reactants apart", "eV": {"r²SCAN+rVV10": 0.77, "HSE06-D3(BJ)": 0.78, "optB88-vdW": 0.59, "rev-vdW-DF2": 0.82, "ωB97M-V": 0.98}, "agreement": "The slab's 5 methods with dispersion agree on the sign, and span 0.39 eV, or 51% of r²SCAN+rVV10's value."}, {"quantity": "reaction energy with all the products on the surface, from the reactants apart", "eV": {"r²SCAN+rVV10": -1.36, "HSE06-D3(BJ)": -1.4, "optB88-vdW": -1.68, "rev-vdW-DF2": -1.34, "ωB97M-V": -1.44}, "agreement": "The slab's 5 methods with dispersion agree on the sign, and span 0.34 eV, or 25% of r²SCAN+rVV10's value."}, {"quantity": "reaction energy with the by-product in the gas, from the reactants apart", "eV": {"r²SCAN+rVV10": -1.33, "HSE06-D3(BJ)": -1.35, "optB88-vdW": -1.63, "rev-vdW-DF2": -1.31, "ωB97M-V": -1.4}, "agreement": "The slab's 5 methods with dispersion agree on the sign, and span 0.32 eV, or 24% of r²SCAN+rVV10's value."}, {"quantity": "desorption energy of the by-product, which includes the surface's relaxation afterwards, with no barrier searched for", "eV": {"r²SCAN+rVV10": 0.03, "HSE06-D3(BJ)": 0.05, "optB88-vdW": 0.05, "rev-vdW-DF2": 0.04, "ωB97M-V": 0.04}, "agreement": "The slab's 5 methods with dispersion agree on the sign, and span 0.02 eV."}], "states": [{"state": "the path's start", "is": "a minimum", "energy_eV": -0.59, "lengths_Å": {"H99–H104": 4.42, "Si102–O96": 3.21, "O98–H99": 0.96, "Si102–H104": 1.48, "H97–O98": 1.79, "O96–H97": 0.97}, "bonded_neighbours_Å": {"O96": "H97 0.97, Si72 1.61", "H97": "O96 0.97", "O98": "H99 0.96, Si74 1.63", "H99": "O98 0.96", "Si102": "H104 1.48, H103 1.49, H105 1.50, C109 1.87", "H104": "Si102 1.48"}, "bader_charges_e": {"O96": -1.49, "H97": 0.65, "O98": -1.43, "H99": 0.62, "Si102": 2.81, "H104": -0.69, "sum over the atoms from the gas": 0.02}, "gap_eV": {"r²SCAN+rVV10": 5.56, "HSE06-D3(BJ)": 6.38}, "dipole_e_Å": -0.31}, {"state": "the saddle", "is": "a saddle", "energy_eV": 0.77, "lengths_Å": {"H99–H104": 1.04, "Si102–O96": 1.85, "O98–H99": 1.18, "Si102–H104": 1.71, "H97–O98": 1.46, "O96–H97": 1.05}, "angles_deg": {"O98–H99–H104": 161, "Si102–H104–H99": 118, "H104–Si102–O96": 79, "H97–O96–Si102": 109}, "imaginary_wavenumber_per_cm": 850, "bonded_neighbours_Å": {"O96": "H97 1.05, Si72 1.67, Si102 1.85", "H97": "O96 1.05", "O98": "H99 1.18, Si74 1.60", "H99": "O98 1.18", "Si102": "H105 1.49, H103 1.52, H104 1.71, O96 1.85, C109 1.88", "H104": "Si102 1.71"}, "bader_charges_e": {"O96": -1.58, "H97": 0.67, "O98": -1.47, "H99": 0.49, "Si102": 2.9, "H104": -0.56}, "gap_eV": {"r²SCAN+rVV10": 4.54, "HSE06-D3(BJ)": 5.3}, "dipole_e_Å": -0.53}, {"state": "the path's end", "is": "a minimum", "energy_eV": -1.36, "lengths_Å": {"H99–H104": 0.74, "Si102–O96": 1.67, "O98–H99": 2.72, "Si102–H104": 4.02, "H97–O98": 0.97, "O96–H97": 1.88}, "bonded_neighbours_Å": {"O96": "Si72 1.63, Si102 1.67", "H97": "O98 0.97", "O98": "H97 0.97, Si74 1.60", "H99": "H104 0.74", "Si102": "H105 1.48, H103 1.49, O96 1.67, C109 1.86", "H104": "H99 0.74"}, "bader_charges_e": {"O96": -1.68, "H97": 0.65, "O98": -1.48, "H99": 0.01, "Si102": 2.96, "H104": -0.01}, "gap_eV": {"r²SCAN+rVV10": 5.64, "HSE06-D3(BJ)": 6.51}, "dipole_e_Å": -0.44}, {"state": "the surface after the step", "is": "a minimum", "lengths_Å": {"Si102–O96": 1.67, "H97–O98": 0.97, "O96–H97": 1.88}, "bonded_neighbours_Å": {"O96": "Si72 1.63, Si102 1.67", "H97": "O98 0.97", "O98": "H97 0.97, Si74 1.60", "Si102": "H105 1.48, H103 1.49, O96 1.67, C109 1.86"}, "bader_charges_e": {"O96": -1.68, "H97": 0.65, "O98": -1.48, "Si102": 2.96}, "gap_eV": {"r²SCAN+rVV10": 5.65, "HSE06-D3(BJ)": 6.51}, "band_edges_from_the_vacuum_eV": {"r²SCAN+rVV10": {"highest_filled": -7.48, "lowest_empty": -1.83}, "HSE06-D3(BJ)": {"highest_filled": -8.11, "lowest_empty": -1.6}}, "dipole_e_Å": -0.43}, {"state": "the leaving gas", "is": "a molecule of H₂", "lengths_Å": {"H99–H104": 0.74}, "bonded_neighbours_Å": {"H99": "H104 0.74", "H104": "H99 0.74"}, "bader_charges_e": {"H99": 0.0, "H104": 0.0}, "homo_lumo_gap_eV": {"r²SCAN+rVV10": 10.91, "HSE06-D3(BJ)": 11.49}}], "vibrations_at_its_top": {"method": "r²SCAN+rVV10, harmonic, with imaginary wavenumbers written as negative", "moving_atoms": "C4H14O2Si", "zero_point_energy_less_the_reactants_eV": -0.08, "wavenumbers_per_cm": [3103, 3080, 3047, 3031, 3019, 3011, 2998, 2983, 2973, 2325, 2181, 2007, 1774, 1639, 1500, 1488, 1484, 1470, 1430, 1407, 1399, 1372, 1336, 1315, 1297, 1286, 1217, 1197, 1106, 1085, 1072, 1050, 1033, 1021, 1010, 962, 942, 895, 870, 794, 761, 744, 711, 698, 623, 549, 524, 392, 364, 345, 286, 280, 257, 213, 175, 158, 116, 105, 99, 69, 58, 49, -836]}, "positions_Å": {"the saddle": "Si72 8.36 6.41 14.71; Si74 7.41 1.93 14.85; O96 7.44 5.38 15.64; H97 7.73 4.38 15.75; O98 7.55 2.97 16.06; H99 6.68 3.50 16.65; Si102 5.65 5.56 16.08; H103 5.64 6.75 15.13; H104 6.09 4.23 17.07; H105 5.32 6.25 17.36; C106 2.43 1.21 16.24; C107 2.85 2.39 15.37; C108 3.77 3.35 16.12; C109 4.33 4.48 15.27; H110 1.90 1.55 17.14; H111 3.31 0.65 16.57; H112 1.76 0.53 15.71; H113 1.97 2.92 15.00; H114 3.38 2.02 14.49; H115 4.59 2.76 16.54; H116 3.24 3.76 16.99; H117 4.77 4.08 14.35; H118 3.54 5.16 14.93", "the surface after the step": "Si72 8.38 6.49 14.69; Si74 7.42 1.94 14.84; O96 7.29 5.74 15.63; H97 7.50 3.90 15.93; O98 7.52 2.94 16.09; Si102 5.69 6.15 15.91; H103 5.49 7.51 15.34; H105 5.50 6.20 17.38; C106 2.76 1.60 16.17; C107 3.20 2.76 15.28; C108 4.11 3.75 16.00; C109 4.53 4.93 15.11; H110 2.24 1.97 17.06; H111 3.63 1.03 16.51; H112 2.09 0.92 15.65; H113 2.32 3.29 14.90; H114 3.72 2.37 14.40; H115 4.99 3.21 16.37; H116 3.60 4.13 16.89; H117 5.00 4.56 14.19; H118 3.65 5.48 14.78"}}], "rates": {"about": "Rates are by transition-state theory, from each named method's energies on r²SCAN+rVV10's structures, with a value for each temperature. The spread is the range of the methods' logarithms. rev-vdW-DF2 and optB88-vdW are close kin, so their agreement shows little. Gases are ideal, with their translation, rigid rotation, symmetry number and spin. Calculated vibrations are r²SCAN+rVV10's harmonic ones, of the whole molecule and of the surface's light atoms that it engages. A small imaginary one counts as real, and any under 50 cm⁻¹ is raised to that. Every site is taken to cover 0.2 nm², to match the calculated one, to ignore its neighbours and to trap each molecule that strikes it while it's empty. Desorption follows from that by detailed balance. “At once” marks a constant over kT/h, about 10¹³ s⁻¹, where this theory fails and no spread is given. A reaction's rate is how fast an unreacted site is converted for good, if that were its only reaction. A product can fall back until its by-product leaves, or until a further step uses it up, which is assumed to take a second. Only the time that a site spends unreacted is counted, so a rate can exceed that step's. The rate includes the wait for a molecule, so it can't exceed the collisions, and methods that all reach that limit may still differ on the barrier. Tunnelling, other conformers and a weakly bound molecule's free gliding are left out, so the spread isn't the whole error. These are single steps on an ideal face, and not rates of growth.", "celsius": [150, 250, 350, 450], "gas_pressure_Pa": 10, "log10_collisions_with_a_site_per_second": [4.4, 4.4, 4.4, 4.3], "the_whole_molecule": {"vibrations": "calculated", "entropy_of_adsorption_J_per_mol_K_at_250_C_and_1_bar": -175, "desorption": {"log10_prefactor_per_second_at_250_C": 17.3, "arrhenius_activation_energy_eV_at_250_C": {"r²SCAN+rVV10": 0.6, "rev-vdW-DF2": 0.56, "optB88-vdW": 0.83, "HSE06-D3(BJ)": 0.72, "ωB97M-V": 0.66}, "log10_rate_constant_per_second": {"r²SCAN+rVV10": [10.2, 11.6, 12.5, 13.1], "rev-vdW-DF2": [10.6, 11.9, 12.8, "at once"], "optB88-vdW": [7.4, 9.3, 10.6, 11.5], "HSE06-D3(BJ)": [8.7, 10.4, 11.5, 12.2], "ωB97M-V": [9.5, 11.0, 12.0, 12.7], "spread": [3.2, 2.6, 2.2, null]}}, "log10_share_of_sites_taken_if_it_did_not_react": {"r²SCAN+rVV10": [-5.8, -7.2, -8.1, -8.8], "rev-vdW-DF2": [-6.2, -7.5, -8.4, -9.0], "optB88-vdW": [-2.9, -4.9, -6.2, -7.2], "HSE06-D3(BJ)": [-4.2, -6.0, -7.1, -7.9], "ωB97M-V": [-5.0, -6.6, -7.6, -8.4], "spread": [3.3, 2.6, 2.2, 1.8]}}, "reactions": [{"equation": "O–H* + SiH₃(nBu) → O–SiH₂(nBu)* + H₂", "vibrations": "calculated", "over_its_transition_state_from_the_bound_molecule": {"log10_prefactor_per_second_at_250_C": 11.2, "arrhenius_activation_energy_eV_at_250_C": {"r²SCAN+rVV10": 1.32, "rev-vdW-DF2": 1.33, "optB88-vdW": 1.37, "HSE06-D3(BJ)": 1.46, "ωB97M-V": 1.58}, "log10_rate_constant_per_second": {"r²SCAN+rVV10": [-4.6, -1.6, 0.5, 2.0], "rev-vdW-DF2": [-4.7, -1.6, 0.4, 1.9], "optB88-vdW": [-5.2, -2.0, 0.1, 1.6], "HSE06-D3(BJ)": [-6.2, -2.9, -0.6, 1.0], "ωB97M-V": [-7.7, -4.1, -1.6, 0.1], "spread": [3.1, 2.5, 2.1, 1.9]}}, "log10_reverse_rate_constant_per_second": {"r²SCAN+rVV10": [-16.2, -11.5, -8.3, -6.1], "rev-vdW-DF2": [-16.5, -11.7, -8.5, -6.2], "optB88-vdW": [-17.7, -12.7, -9.4, -6.9], "HSE06-D3(BJ)": [-16.8, -12.0, -8.7, -6.4], "ωB97M-V": [-19.5, -14.2, -10.6, -8.0], "spread": [3.3, 2.7, 2.3, 1.9]}, "desorption_of_its_by_product": {"log10_prefactor_per_second_at_250_C": 11.9, "log10_rate_constant_per_second": {"r²SCAN+rVV10": [12.5, 12.4, 12.3, 12.2], "rev-vdW-DF2": [12.5, 12.4, 12.3, 12.2], "optB88-vdW": [12.3, 12.2, 12.2, 12.1], "HSE06-D3(BJ)": [12.3, 12.2, 12.2, 12.1], "ωB97M-V": [12.4, 12.3, 12.2, 12.2], "spread": [0.2, 0.2, 0.1, 0.1]}}, "log10_chance_that_a_colliding_molecule_reacts_before_it_leaves": {"r²SCAN+rVV10": [-14.8, -13.1, -12.0, -11.2], "rev-vdW-DF2": [-15.3, -13.5, -12.3, -11.4], "optB88-vdW": [-12.6, -11.3, -10.5, -9.9], "HSE06-D3(BJ)": [-14.9, -13.2, -12.1, -11.2], "ωB97M-V": [-17.2, -15.1, -13.6, -12.6], "spread": [4.6, 3.8, 3.1, 2.7]}, "log10_rate_per_site_per_second": {"r²SCAN+rVV10": [-10.3, -8.8, -7.7, -6.8], "rev-vdW-DF2": [-10.8, -9.1, -8.0, -7.1], "optB88-vdW": [-8.1, -7.0, -6.1, -5.5], "HSE06-D3(BJ)": [-10.4, -8.8, -7.7, -6.9], "ωB97M-V": [-12.7, -10.7, -9.3, -8.2], "spread": [4.6, 3.7, 3.2, 2.7]}}]}, "run_times": ["placing of the adsorbate's starts, by geometry alone: 4 s on 4 vCPUs (Intel Xeon).", "relaxations with a learned potential, and not DFT, 2 runs (118 atoms): 3 to 39 s each on one shared H100.", "anneals by molecular dynamics, and relaxations with a learned potential, and not DFT, 2 runs (116 to 118 atoms): 27 to 53 s each on one shared H100.", "search for poses with the learned potential PET-MAD-S 1.6.0 and D3 (118 atoms): 2,032 s on 16 vCPUs (AMD EPYC).", "r²SCAN+rVV10 relaxation, with the learned potential PET-MAD choosing the steps, 12 runs (101 to 118 atoms): 36 to 153 s each on 16 vCPUs (AMD EPYC, Intel Xeon).", "r²SCAN+rVV10 single point, with a search for lower electronic states, 9 runs (101 to 118 atoms): 47 to 125 s each on 16 vCPUs (AMD EPYC, Intel Xeon).", "r²SCAN+rVV10 relaxation of a molecule in the DFT code, with the learned potential PET-MAD choosing the steps, 2 runs (2 to 17 atoms): 26 to 72 s each on 8 vCPUs (AMD EPYC, Intel Xeon).", "r²SCAN+rVV10 single point of a molecule in the DFT code, with a search for lower electronic states, 2 runs (2 to 17 atoms): 32 to 61 s each on 8 vCPUs (AMD EPYC, Intel Xeon).", "search for the step's paths with the learned potential PET-MAD and D3(BJ) (118 atoms): 3,115 s on 16 vCPUs (AMD EPYC).", "first guesses at the step's saddles with the learned potential PET-MAD and D3(BJ) (118 atoms): 477 s on 16 vCPUs (AMD EPYC).", "searches for saddles and their ends with a learned potential, and not DFT, 3 runs (118 atoms): 41 to 163 s each on one shared H100.", "turning groups about their bonds, with no energies: 2 s on 4 vCPUs (AMD EPYC).", "checks of the proposed structures with the learned potential PET-MAD and D3(BJ) (118 atoms): 393 s on 8 vCPUs (AMD EPYC).", "r²SCAN+rVV10 search for saddles and their ends in the DFT code, with the learned potential PET-MAD choosing the steps (118 atoms): 844 s on 32 vCPUs (AMD EPYC).", "rev-vdW-DF2 single point of a molecule in the DFT code, with a search for lower electronic states, 2 runs (2 to 17 atoms): 31 to 70 s each on 8 vCPUs (Intel Xeon).", "optB88-vdW single point of a molecule in the DFT code, with a search for lower electronic states, 2 runs (2 to 17 atoms): 34 to 75 s each on 8 vCPUs (Intel Xeon).", "HSE06-D3(BJ) single point of a molecule in the DFT code, with a search for lower electronic states, 2 runs (2 to 17 atoms): 34 to 47 s each on 8 vCPUs (Intel Xeon).", "ωB97M-V single point of a molecule in the DFT code, with a search for lower electronic states, 2 runs (2 to 17 atoms): 93 to 108 s each on 8 vCPUs (Intel Xeon).", "rev-vdW-DF2 single point, with a search for lower electronic states, 2 runs (101 to 118 atoms): 30 to 41 s each on 16 vCPUs (AMD EPYC).", "optB88-vdW single point, with a search for lower electronic states, 2 runs (101 to 118 atoms): 29 to 50 s each on 16 vCPUs (AMD EPYC).", "HSE06-D3(BJ) single point, with a search for lower electronic states (101 atoms): 13 s on one H200.", "ωB97M-V single point, with a search for lower electronic states (101 atoms): 31 s on one H200.", "rev-vdW-DF2 single points on 4 structures in the DFT code, with a search for lower electronic states (118 atoms): 245 s on 16 vCPUs (AMD EPYC).", "optB88-vdW single points on 4 structures in the DFT code, with a search for lower electronic states (118 atoms): 195 s on 16 vCPUs (AMD EPYC).", "HSE06-D3(BJ) single points on 4 structures in the DFT code, with a search for lower electronic states (118 atoms): 782 s on 16 vCPUs (AMD EPYC).", "ωB97M-V single points on 4 structures in the DFT code, with a search for lower electronic states (118 atoms): 1,959 s on 16 vCPUs (AMD EPYC).", "r²SCAN+rVV10 force constants by finite differences in the DFT code, 9 runs (101 to 118 atoms): 190 to 1,706 s each on 16 vCPUs (AMD EPYC, Intel Xeon).", "r²SCAN+rVV10 force constants by finite differences in the DFT code, 2 runs (2 to 17 atoms): 153 to 571 s each on 8 vCPUs (AMD EPYC, Intel Xeon).", "HSE06-D3(BJ) single point, with a search for lower electronic states (118 atoms): 154 s on 16 vCPUs (AMD EPYC).", "ωB97M-V single point, with a search for lower electronic states (118 atoms): 1,931 s on 16 vCPUs (Intel Xeon)."]}